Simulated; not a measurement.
{"formula": "La6Mg2CO", "space_group": "Fm-3m", "property": "electric field gradients and quadrupole couplings", "method": {"name": "r²SCAN", "program": "dft", "known_error": "In our tests on 74 crystals, 83 quadrupole couplings of various elements lay typically 10% from the measured ones, and within 25% four times in five, though small ones can be far off."}, "notes": ["The gradients are for atoms at rest. Vzz is the tensor's principal value of largest size. A coupling is the size of eQVzz/h, for the isotope's tabulated quadrupole moment Q (Stone, IAEA, INDC(NDS)-0833, 2021)."], "structure": {"cell": {"a": 10.433}, "sites": [["La", "24e", 0.2483, 0, 0], ["Mg", "8c", 0.25, 0.25, 0.25], ["C", "4a", 0, 0, 0], ["O", "4b", 0.5, 0.5, 0.5]], "relaxed_in": "r²SCAN", "starting_structure": "a guess, made by putting other elements into another crystal's structure, and relaxing or resizing it with learned potentials"}, "values": {"sites": {"La": {"Vzz_1e21_V_per_m2": -23.2, "asymmetry": 0.0, "Vzz_axis": "along ⟨100⟩ (along its bonds to C and O)", "isotope": "139La", "quadrupole_coupling_size_MHz": 115, "highest_NQR_line_MHz": 24.7}, "Mg": {"Vzz_1e21_V_per_m2": 0.0}, "C": {"Vzz_1e21_V_per_m2": 0.0}, "O": {"Vzz_1e21_V_per_m2": 0.0}}}, "ground_state": {"method": "r²SCAN", "program": "dft", "energy_above_hull_meV_per_atom": 0, "magnetic_order": "none"}, "notes_on_the_results": {"notes": ["Among the atoms of La, Vzz lies along 3 different directions."]}, "run_times": {"this_property": ["r²SCAN single point with electric field gradients (10 atoms, 11×11×11 k-mesh): 7 s on 16 vCPUs (AMD EPYC).", "r²SCAN single point with electric field gradients (10 atoms, 9×9×9 k-mesh): 16 s on 4 vCPUs (AMD EPYC).", "Together these used 2.9 vCPU-minutes."]}}